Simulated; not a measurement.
{"formula": "Cs2Mg3NpF12", "space_group": "R-3m", "property": "Mössbauer parameters", "of": {"nucleus": "237Np"}, "method": {"name": "r²SCAN", "program": "dft", "known_error": "In our tests its isomer shifts missed 6 measured ones by 6 mm/s on average, of a range of 92."}, "notes": ["The parameters are for atoms at rest. They are calculated with harder PAW data than usual. Velocities are for the γ ray of 59.54 keV. They are calculated without the U, on the structure and in the magnetic order that r²SCAN+U gave. The coupling is eQVzz, for the ground level's tabulated quadrupole moment Q of +3886 mb (Stone, IAEA, INDC(NDS)-0833, 2021).", "The isomer shift is against NpAl₂, from the density at the nucleus by a straight line that is fitted to the measured shifts of 6 sites. So few sites, of which only one is in a metal, make the known error itself unsure. The one of Np(VI) was missed by 16 mm/s when it was left out of the fit. We haven't compared this nucleus's calculated couplings with measured ones.", "Spin–orbit coupling is left out, which can move the gradients at and beside Np. In our tests it moved some heavy elements' by next to nothing, and Bi's in Bi₂Se₃ by over half.", "The gradients are those of the magnetic state, whose order, uneven filling of the orbitals or slight distortion can give a site a gradient or an asymmetry that the structure's symmetry forbids.", "The remaining notes are on the crystal's structure and ground state.", "The ground state's moments on neptunium are the spins alone, without the orbital moments that spin–orbit coupling brings. The real moments on neptunium, and their order, may be quite different, or they may vanish.", "With spin–orbit coupling a gap in r²SCAN+U is usually too narrow, so it needn't be nearer the real one than the gap without.", "r²SCAN+U can choose the wrong magnetic order, or give one to a crystal that really has none."], "caution": "The crystal's structure or ground state is in some doubt; see the notes after the results.", "values": {"sites": {"Np": {"isomer_shift_mm_per_s": -5, "quadrupole_coupling_mm_per_s": null}}}, "structure": {"cell": {"a": 7.426, "c": 18.59}, "sites": [["Cs", "6c", 0, 0, 0.3985], ["Mg", "9d", 0.5, 0, 0.5], ["Np", "3a", 0, 0, 0], ["F", "18h", 0.126, 0.874, 0.1691], ["F", "18h", 0.1491, 0.8509, 0.9437]], "relaxed_in": "r²SCAN+U (U = 1 eV on Np)", "starting_structure": "a calculated one from the Alexandria database"}, "ground_state": {"method": "r²SCAN+U", "program": "dft", "energy_above_hull_meV_per_atom": 29, "magnetic_order": "ferromagnetic", "kind_of_order_is_decided_in_this_method": false}, "notes_on_the_results": {"notes": ["At Np the calculation gives a quadrupole coupling eQVzz of +111.32 mm/s, from Vzz = +56.9 along c and η = 0, with Vzz in 10²¹ V/m².", "No quadrupole coupling is given as a value, since the f shell may be partly filled, and this calculation can't be relied on for which of its orbitals are filled.", "No hyperfine field is given, since at Np it usually comes mostly from the 5f electrons' orbital moment, which needs spin–orbit coupling.", "The remaining notes are on the crystal's structure and ground state.", "The magnetic order is undecided, since the lowest states are too close to rank with confidence. The spins lie 7.4 Å or more apart and hardly couple, so they would be paramagnetic at all but the lowest temperatures.", "The electrons with a U may settle in several states, and this is the lowest that a search found in this cell."]}, "run_times": {"this_property": ["r²SCAN single point (18 atoms, 3×3×3 k-mesh, spin-polarised): 30 s on 4 vCPUs (Intel Xeon).", "r²SCAN single point (18 atoms, 5×5×5 k-mesh, spin-polarised): 23 s on 16 vCPUs (Intel Xeon).", "r²SCAN single point with electric field gradients (18 atoms, 5×5×5 k-mesh, spin-polarised, 800 eV cutoff): 45 s on 16 vCPUs (Intel Xeon).", "Together these used 20 vCPU-minutes."]}}